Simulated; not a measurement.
{"formula": "Na4Y3NpS8", "space_group": "R-3m", "property": "magnetic ground state among collinear orders", "method": {"name": "r²SCAN", "program": "dft", "known_error": "On compounds of Ce, Yb and the actinides in our tests, it told rightly whether a magnet has a net moment or is an antiferromagnet in 29 of 41, and gave moments to 30 of 43 that have no magnetic order."}, "notes": ["The moments are spins alone, and a site's is that within a sphere whose radius is about 0.4 of its atom's shortest bond.", "The values with spin–orbit coupling rest on a further run, with no atom moved and the spins started along c. All the others leave it out. A small change in an actinide's spin doesn't show that the coupling matters little.", "A partly filled 5f shell has several states in r²SCAN, and a calculation can end in one that is up to 0.1 eV per atom above the lowest, with another gap and another ranking of the magnetic orders.", "The moments on neptunium are the spins alone, without the orbital moment, which opposes the spin and is usually as large or larger. The real moments on neptunium, and their order, may be quite different, or they may vanish.", "r²SCAN puts the filled 5f levels of neptunium too high and the empty ones too low, so the real gap may be much wider than r²SCAN's.", "With spin–orbit coupling a gap in r²SCAN is usually too narrow, so it needn't be nearer the real one than the gap without."], "caution": "Some of these results are doubtful; see the notes after them.", "structure": {"cell": {"a": 8.02, "c": 19.84}, "sites": [["Na", "3a", 0, 0, 0], ["Na", "9e", 0.5, 0, 0], ["Y", "9d", 0.5, 0, 0.5], ["Np", "3b", 0, 0, 0.5], ["S", "6c", 0, 0, 0.2427], ["S", "18h", 0.1637, 0.8363, 0.0901]], "relaxed_in": "r²SCAN", "starting_structure": "a calculated one from the Alexandria database"}, "values": {"magnetic_order": "ferromagnetic", "kind_of_order_is_decided_in_this_method": false, "net_moment_μB_per_formula_unit": 4.0, "magnetisation_T": 0.13, "site_moments_μB": {"Np": 3.61}, "with_spin_orbit": {"sizes_of_spin_moments_μB": {"Np": 3.46}, "net_spin_moment_μB_per_formula_unit": 3.88}, "without_it_on_the_same_k_points": {"sizes_of_spin_moments_μB": {"Np": 3.61}, "net_spin_moment_μB_per_formula_unit": 4.0}, "list_of_orders": null}, "ground_state": {"method": "r²SCAN", "program": "dft", "energy_above_hull_meV_per_atom": 3}, "notes_on_the_results": {"notes": ["The magnetic order is undecided, since the lowest states are too close to rank with confidence. One of them has opposed spins and no net moment, and the values are for another.", "No state is clearly lower than this one, of those found from four collinear starts. With the full k-points, and relaxed only where that promised a gain, the best other state lies 0.1 meV per Np lower. That is so slight that parallel spins are shown by convention. The gap depends on the order: in r²SCAN and on the same k-points, another state, with opposed spins and no net moment, has a gap that is 0.06 eV wider.", "The runs that ranked the magnetic orders may have filled the f orbitals differently, so the energies of the first, rougher runs aren't listed.", "A run with spin–orbit coupling can settle in several states, so it was started both afresh and from the saved density of a run without the coupling. The start from the density gives the values with the coupling, since it ended 305 meV per Np atom below the fresh start, which had no gap, or one under 0.05 eV. These starts can't rule out a still lower state. Each run that read the density was on the DFT code, and its time includes a repeat of the run that saved it."]}}